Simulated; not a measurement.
{"formula": "V3Fe", "space_group": "Pm-3n", "property": "a calculation that gave no result", "of": {"calculation": "a slab", "settings": {"faces": 3, "most_electrons": 2100, "hybrid_electrons": 1200, "states": true, "thickness": 12, "hybrid": false}, "face": "(1 0 0)", "cut": "2 of 2"}, "method": {"name": "a slab, for the crystal as relaxed in r²SCAN", "program": "dft"}, "notes": ["Those differ slightly, which adds to the error of any difference between the runs, and can by itself fail a check.", "The remaining notes are on the crystal's structure and ground state.", "A real form can lie above another if it is made at high pressure or temperature. DFT can also misrank two forms, as r²SCAN puts rutile above anatase, and hcp Co above bcc.", "r²SCAN puts the magnetic metals Cr, Fe and Co too low in energy beside many of their compounds, so one that has been made can seem unstable, most of all where that element is among its competing phases.", "r²SCAN can give a metal moments that are too large, or that the real one lacks, and can choose the wrong order."], "structure": {"cell": {"a": 4.64}, "sites": [["V", "6c", 0.25, 0, 0.5], ["Fe", "2a", 0, 0, 0]], "relaxed_in": "r²SCAN", "starting_structure": "a calculated one from the Materials Project"}, "ground_state": {"method": "r²SCAN", "program": "dft", "energy_above_hull_meV_per_atom": 13, "magnetic_order": "antiferromagnetic"}, "notes_on_the_results": {"notes": ["The slab of (1 0 0) gave no values. A run needed more time or memory than it was given.", "The remaining notes are on the crystal's structure and ground state.", "The crystal lies 13 meV per atom above another structure of this formula, one built by analogy with a form of Mn₃Fe, in space group P4/mmm."]}, "run_times": {"this_calculation": ["The learned potential PET-OMat, first guess at the structure, which DFT may not use (16 atoms): 13 s on 4 vCPUs (AMD EPYC).", "The learned potential PET-OMat, screening and relaxations of candidate slabs, 4 runs (at most 96 atoms): from 30 s (1 face) to 79 s (5 faces) on 16 vCPUs (Intel Xeon), summing to 3.4 min.", "r²SCAN relaxation in a fixed cell, 3 runs (spin-polarised, cell with vacuum): from 6.5 min (48 atoms, 36 k-points, 8 steps) to 32 min (64 atoms, 24 k-points, 17 steps) on 16 vCPUs (AMD EPYC), summing to 64 min.", "r²SCAN single point, 7 runs (spin-polarised): from 2.1 min (32 atoms, 81 k-points, cell with vacuum) to 8.2 min (64 atoms, 54 k-points, cell with vacuum) on 16 vCPUs (AMD EPYC), summing to 33 min.", "r²SCAN relaxation in a fixed cell, unfinished (96 atoms, 18 k-points, spin-polarised, cell with vacuum): 5.5 h on 16 vCPUs (AMD EPYC).", "r²SCAN relaxation in a fixed cell, with its SCF unconverged, 3 runs (spin-polarised, cell with vacuum): from 8.0 min (32 atoms, 36 k-points) to 4.4 h (64 atoms, 24 k-points) on 16 vCPUs (AMD EPYC), summing to 7.1 h.", "r²SCAN relaxation in a fixed cell (32 atoms, 36 k-points, spin-polarised, cell with vacuum, 5 steps): 28 min on 32 vCPUs (AMD EPYC).", "r²SCAN relaxation in a fixed cell, out of memory (64 atoms, 24 k-points, spin-polarised, cell with vacuum): 6 s on 32 vCPUs (AMD EPYC).", "Together these used 242 vCPU-hours."]}}